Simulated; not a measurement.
{"molecule": "GeMe3(OMe)", "what": "The cross section and rate for the ionisation of methoxytrimethylgermane by electrons, with its polarisability, in the gas", "formula": "C4H12GeO", "ligands": {"Me": "methyl", "OMe": "methoxo"}, "about": "Each species is calculated as one molecule in vacuum, in its lowest form found. Molecules are chosen to fill series, and some have never been made.", "series": ["The ions of MMe3(OMe), in the gas", "The ions of Ge(OMe)X3, in the gas", "The ions of GeMe3X, in the gas", "The ions of GeMeₙ(OMe), in the gas", "The ions of GeMe₄₋ₙ(OMe)ₙ, in the gas"], "method": {"structure": "The lowest form found of the neutral, a singlet, from starts that the learned potential OrbMol-v2 proposed. It was relaxed in ωB97X-D3(BJ), in PySCF.", "cross_section": "The binary-encounter-Bethe (BEB) model of Kim and Rudd (Phys. Rev. A 50, 3954), a formula with no fitted constant, on the binding and kinetic energies of Hartree–Fock orbitals from PySCF 2.15.1. Those are in def2-TZVP. The level with the largest share (86%) of the orbital that ωB97X-D3(BJ)'s ion lacks is moved to ωB97M-V's vertical ionisation energy, as is any that lies above that, and the others keep Hartree–Fock's energies, which are often too deep. The rates depend strongly on those levels, so they're rougher than the peak. It's the total over all the ions that a collision gives, but leaves out excitation followed by autoionisation. Orbitals of like energies are listed together. Atoms beyond Ne have that basis uncontracted, and SBKJC core potentials, after Huo and Kim (Chem. Phys. Lett. 319, 576). Ionisation from those cores is left out.", "on_G₀W₀'s_levels": "The same sum, on ωB97X-D3(BJ)'s orbitals in that basis, with their binding energies from PySCF's G₀W₀ (density-fitted, by analytic continuation), and with no level moved. Each estimates a band of the photoelectron spectrum, without spin–orbit coupling, though beyond about 20 eV a real band often breaks up into satellites. Levels that DFT puts deeper than 40 eV only keep DFT's energies, and are marked so. A level's make-up is Löwdin's, in the free atoms' orbitals.", "dipole_and_polarisability": "ωB97M-V without its VV10 term, in PySCF, with all electrons in x2c-TZVPPall and diffuse functions. The polarisability is the electronic part alone, from the dipole in small static fields."}, "checks_against_measurements": ["On 13 measured peak cross sections of main-group molecules (etchants, CO2 and halides of Si, Ga, Ge and Sn), BEB on Hartree–Fock's levels is off by a mean of 1.54 Å² (20.6%), and it misses the limits that were set beforehand (20% in values, 50% in their differences, and 85% of those with the right sign). Its mean signed error is -9.8%, and its largest is 3.71 Å². Its differences between related molecules are 38% off, and 10 of the 11 that are clearly not zero have the right sign. On those 13, BEB on G₀W₀'s levels is off by 22.7%, and misses the limits too. On 7 more (alcohols, oxides of nitrogen and C2H2), which are too few to judge, the two are off by 12.5% and 20.6%, or 16.1% and 19.5% with a rough value for SiMe4.", "The rates, and the cross sections away from the peak, aren't checked.", "On 240 measured photoelectron bands up to 20 eV, of 50 small closed-shell molecules with no metal (matched in order), G₀W₀ is off by a mean of 0.24 eV (1.6%) and at most 1.0 eV, which passes the limit of 3% that was set beforehand. On 58 measured first bands of closed shells, many with heavy atoms, G₀W₀ is off by a mean of 0.15 eV (1.3%) and at most 0.5 eV, which passes the limit of 3% that was set beforehand. Radicals' aren't checked.", "On 16 measured polarisabilities (of hydrides, halides, three metallocenes and OsO4), ωB97M-V is off by a mean of 0.31 Å³ (3.6%), which passes the limit of 6% that was set beforehand, as do its trends. It had no case like this one, so this counts as unchecked."], "vertical_ionisation_energy_eV": {"ωB97M-V": 9.39, "PBE0-D3(BJ)": 9.11, "r²SCAN-D4": 8.91, "B2GP-PLYP-D3(BJ)": 9.53, "CCSD(T)": 9.56}, "Hartree–Fock_orbitals_[binding_eV,kinetic_eV,electrons]": [[10.8, 40.8, 2, "moved to the ionisation energy"], [11.3, 33.0, 2], [12.1, 41.2, 4], [14.6, 33.6, 2], [14.8, 26.6, 6], [15.2, 25.2, 4], [15.8, 31.0, 2], [16.4, 32.2, 4], [18.4, 31.8, 2], [24.4, 40.8, 2], [25.1, 33.0, 4], [26.3, 28.9, 2], [35.6, 68.2, 2], [305.4, 435.9, 8], [558.4, 794.4, 2]], "BEB_cross_section_Å²": {"10 eV": 0.0782, "12 eV": 0.422, "15 eV": 1.57, "20 eV": 5.16, "30 eV": 10.6, "50 eV": 15.1, "70 eV": 16.2, "100 eV": 15.8, "200 eV": 12.6, "500 eV": 7.36, "1000 eV": 4.46}, "its_peak": {"eV": 76, "Å²": 16.2}, "BEB_rate_coefficient_for_Maxwellian_electrons_m³_per_s": {"kT = 2 eV": {"value": 2.9e-16, "with_the_methods'_highest_and_lowest_ionisation_energies": [2.7e-16, 3.5e-16]}, "kT = 3 eV": {"value": 2.5e-15, "with_the_methods'_highest_and_lowest_ionisation_energies": [2.5e-15, 2.8e-15]}, "kT = 5 eV": {"value": 1.8e-14, "with_the_methods'_highest_and_lowest_ionisation_energies": [1.8e-14, 1.9e-14]}, "kT = 10 eV": {"value": 1e-13, "with_the_methods'_highest_and_lowest_ionisation_energies": [1e-13, 1.1e-13]}}, "on_G₀W₀'s_levels": {"G₀W₀_levels_[binding_eV,kinetic_eV,electrons,make-up]": [[9.8, 51.5, 2, "59% O 2p, 25% C 2p"], [10.5, 45.7, 2, "43% O 2p, 34% C 2p"], [11.2, 33.7, 4, "50% C 2p"], [13.7, 36.8, 2, "46% C 2p, 26% H 1s"], [13.9, 27.3, 6, "59% C 2p, 38% H 1s"], [14.4, 25.9, 4, "58% C 2p, 34% H 1s"], [14.8, 33.3, 2, "45% C 2p, 22% O 2p"], [15.1, 26.3, 2, "55% C 2p, 24% H 1s"], [15.2, 30.8, 2, "50% C 2p, 25% H 1s"], [16.9, 31.1, 2, "38% C 2p, 23% O 2p"], [21.7, 42.4, 2, "38% C 2s, 33% H 1s"], [22.2, 33.8, 4, "51% C 2s, 38% H 1s"], [23.1, 28.9, 2, "48% C 2s, 31% H 1s"], [30.1, 67.8, 2, "63% O 2s"], [279.5, 435.5, 8, "99% C 1s", "DFT's"], [522.0, 793.8, 2, "100% O 1s", "DFT's"]], "BEB_cross_section_Å²": {"10 eV": 0.0218, "12 eV": 0.542, "15 eV": 2.08, "20 eV": 6.27, "30 eV": 12.2, "50 eV": 17.0, "70 eV": 18.0, "100 eV": 17.4, "200 eV": 13.7, "500 eV": 8.0, "1000 eV": 4.83}, "its_peak": {"eV": 73, "Å²": 18.0}, "BEB_rate_coefficient_for_Maxwellian_electrons_m³_per_s": {"kT = 2 eV": 3.4e-16, "kT = 3 eV": 3.1e-15, "kT = 5 eV": 2.2e-14, "kT = 10 eV": 1.2e-13}, "agreement": "Its first level, at 9.78 eV, is 4% above ωB97M-V's vertical ionisation energy. Its peak is 11% above that on Hartree–Fock's levels, and its rate at kT = 3 eV is 21% above theirs."}, "in_ωB97M-V": {"dipole_moment_D": 1.57, "mean_polarisability_Å³": 12.7}, "atoms_in_ωB97X-D3(BJ)_Å": "Ge 0.000 0.000 0.000; C 0.580 -0.272 1.829; H -0.009 -1.067 2.311; H 1.641 -0.557 1.851; H 0.456 0.656 2.407; C 0.278 -1.577 -1.110; H -0.306 -2.424 -0.718; H 1.341 -1.860 -1.116; H -0.041 -1.393 -2.147; C -1.848 0.607 -0.115; H -2.522 -0.144 0.325; H -2.149 0.764 -1.161; H -1.976 1.553 0.433; C 0.900 1.759 -1.923; O 1.068 1.313 -0.597; H 1.068 0.953 -2.663; H 1.634 2.557 -2.125; H -0.110 2.178 -2.101", "run_times": ["ωB97X-D3(BJ) relaxations of a neutral species, with its vibrations, and its single points in four functionals and with spin–orbit coupling, and its ions at that structure, its Hartree–Fock orbitals and its dipole in small fields, in PySCF (18 atoms): 642 s on 8 vCPUs (AMD EPYC).", "ωB97X-D3(BJ) single points of a neutral and its cation, with the neutral's Hartree–Fock orbitals and G0W0 levels, in PySCF (18 atoms): 127 s on 4 vCPUs (Intel Xeon)."]}